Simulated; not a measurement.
{"formula": "Zn2SnSiN4", "space_group": "Pmn2_1", "property": "point defect", "of": {"defect": "Al on Sn's site"}, "method": {"name": "HSE06 supercell at one k-point, with the atoms held where r²SCAN left them after a search in PBEsol, and corrected for its size", "program": "VASP 6.6.1, with our DFT code for the band gap and the permittivities, and pydefect 0.10.1 for the correction"}, "notes": ["Charges from +1 to −1 were calculated, in a supercell of 64 atoms whose images lie 10.0 Å apart. There, at one mean-value k-point, away from Γ, VASP relaxed eight defect structures with PBEsol, and then, with r²SCAN, the best at each charge that the defect held. A relaxation stops, often at its first step in the second functional, once it is predicted to gain under 4 meV more in the first or 8 meV in the second, and that gain is counted. One that runs out of steps may have up to 50 meV left. The size correction (after Kumagai and Oba) uses a static permittivity of 9.6 to 11.1 by axis.", "Only the nearest neighbours are listed, so longer bonds may be left out.", "The remaining notes are on the crystal's structure and ground state.", "The gap in r²SCAN is typically 20 to 30% too narrow, by our tests."], "caution": "Some of these results are doubtful; see the notes after them.", "structure": {"cell": {"a": 6.348, "b": 5.623, "c": 5.256}, "sites": [["Zn", "4b", 0.2486, 0.1654, 0], ["Sn", "2a", 0, 0.347, 0.5001], ["Si", "2a", 0, 0.6733, 0.0013], ["N", "2a", 0, 0.3771, 0.8934], ["N", "2a", 0, 0.6765, 0.3331], ["N", "4b", 0.2246, 0.8224, 0.8881]], "relaxed_in": "r²SCAN", "starting_structure": "a calculated one from the Alexandria database"}, "values": {"host_band_gap_eV": 2.55, "stable_charges": [0, -1], "transition_levels": [{"charges": "0/-1", "above_valence_band_eV": null, "below_conduction_band_eV": null}]}, "ground_state": {"method": "r²SCAN", "program": "our DFT code", "energy_above_hull_meV_per_atom": 21, "magnetic_order": "none"}, "notes_on_the_results": {"notes": ["VASP then ran HSE06 on two of the defect's structures and on the perfect cell, with the atoms held. Those are the states that were stable in r²SCAN or might become so, and the hybrid hasn't tested any other charge. The valence-band top is the perfect cell's highest level, moved by r²SCAN's step from its k-point to the true top, and the gap of 2.6 eV is HSE06's by our DFT code. These values leave out spin–orbit coupling, which hardly changes the ground state's gap.", "A carrier is widely spread in the hybrid. In so small a cell its exchange with itself and the size correction then make its level too deep, so that isn't settled. In our tests such acceptors came out 0.15 to 0.35 eV deeper than measured.", "As the Fermi level rises through the gap, the defect's charge goes from 0 to −1. (0/−1) isn't settled, and came out 0.36 eV above the valence-band top and 2.19 eV below the conduction-band bottom. No positive state was found to be stable in the gap.", "Counting from the valence-band top, the study from r²SCAN's energies, in the same gap, has (0/−1) not settled.", "At a charge of −1, it has 4 N at 1.90 to 1.93 Å, where Sn had 4 N at 2.05 to 2.08 Å. At a charge of 0, with one unpaired electron and 58% of the atoms' spin on eight N, it has 4 N at 1.90 to 1.93 Å, where Sn had 4 N at 2.05 to 2.08 Å.", "At a charge of 0 a carrier has a wide orbital, which in so small a cell gains up to 0.17 eV too much by exchange with itself, so it may be bound that much less. At a charge of 0 the structure wasn't relaxed in the hybrid, and may spread the hole too far in so polar a crystal, so its level may be deeper.", "HSE06 often makes so wide a gap too narrow, by a few tenths of an eV or, in the widest, by over 2 eV, so levels may lie further from one edge or both than is given, and one just inside the true gap may be missed."], "on_the_method": {"known_error": "Only two deep acceptors' levels were checked, which were 0.06 and 0.13 eV deeper than measured."}}, "run_times": {"this_property": ["Our DFT code, r²SCAN single point (16 atoms, 48 k-points): 18 s on 4 vCPUs (Intel Xeon Platinum 8124M).", "Our DFT code, HSE06 single point (16 atoms, 54 k-points): 41 s on 16 vCPUs (AMD EPYC).", "Our DFT code, r²SCAN single point with band energies (16 atoms, 108 k-points, bands at 4 k-points): 18 s on 4 vCPUs (AMD EPYC).", "Our DFT code, r²SCAN DFPT Γ-point phonons, permittivity and Born charges with their ground state (16 atoms, 96 k-points, further k-points of its own for the field's response): 69 s on 16 vCPUs (AMD EPYC).", "pydefect, finite-size charge corrections, 11 runs: 2 to 3 s each on 4 vCPUs, summing to 24 s.", "Its runs, timed or not, include those on the perfect crystal, and the semilocal search for the defect's structures."]}}